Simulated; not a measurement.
{"series": "Ions by the loss of AsH3 from MF4(AsH3), in the gas", "what_changes": "the central atom, M", "about": "These values are gathered from the members' own records, and the series may have further members that aren't given here. A pair of members is compared in the methods that have both. The methods disagree on it if two put it in opposite orders, each by more than any stated margin, and it's otherwise too close to tell if one is within that margin. Signs are counted likewise. A percentage is null where the mean size is within the margin. Agreement between methods doesn't show that they're right.", "quantities": [{"quantity": "the threshold at 0 K of dissociative ionisation, in eV", "methods_and_checks": ["A threshold is the least energy that an electron has to bring for the parts at rest, with no barrier or resonance calculated, and a negative one means that the step gives out energy. Single points in PySCF, in a triple-zeta basis with diffuse functions (quadruple zeta for CCSD(T)), on ωB97X-D3(BJ) structures, with a shared spin–orbit shift and, unless the value is vertical, zero-point energy. A member may never have been made. Each ion has the lowest form that any start reached. Other isomers weren't searched for, and may lie lower. The check that follows covers only the members that are marked as within it. On 16 measured thresholds of dissociative ionisation (of halomethanes, three hydrides and three carbonyls), ωB97M-V is off by a mean of 0.25 eV (2.1%), which passes the limit of 3% that was set beforehand, as do its trends."], "members": [{"member": "e⁻ + TiF4(AsH3) → TiF4⁺ + AsH3 + 2 e⁻", "ωB97M-V": 14.49, "PBE0-D3(BJ)": 14.45, "r²SCAN-D4": 14.45, "B2GP-PLYP-D3(BJ)": 14.61, "CCSD(T)": 14.6}, {"member": "e⁻ + ZrF4(AsH3) → ZrF4⁺ + AsH3 + 2 e⁻", "ωB97M-V": 14.09, "PBE0-D3(BJ)": 13.93, "r²SCAN-D4": 13.73, "B2GP-PLYP-D3(BJ)": 14.43, "CCSD(T)": 14.41}, {"member": "e⁻ + HfF4(AsH3) → HfF4⁺ + AsH3 + 2 e⁻", "ωB97M-V": 14.35, "PBE0-D3(BJ)": 14.18, "r²SCAN-D4": 14.02, "B2GP-PLYP-D3(BJ)": 14.68, "CCSD(T)": 14.64}, {"member": "e⁻ + SnF4(AsH3) → SnF4⁺ + AsH3 + 2 e⁻", "ωB97M-V": 14.44, "PBE0-D3(BJ)": 14.31, "r²SCAN-D4": 14.11, "B2GP-PLYP-D3(BJ)": 14.75, "CCSD(T)": 14.74}], "agreement": {"margin": 0.05, "all methods": {"on_each_member's_sign": {"agree": 4, "disagree": 0}, "on_each_pair's_order": {"agree": 4, "disagree": 2}}, "PBE0-D3(BJ) against ωB97M-V": {"on_each_member's_sign": {"agree": 4, "disagree": 0}, "on_each_pair's_order": {"agree": 5, "disagree": 0, "too_close_to_tell": 1}, "mean_difference": -0.125, "mean_absolute_difference_as_percent_of_the_mean_size": 0.9, "mean_absolute_difference_in_changes_between_members_as_percent_of_their_mean_size": 32.6}, "r²SCAN-D4 against ωB97M-V": {"on_each_member's_sign": {"agree": 4, "disagree": 0}, "on_each_pair's_order": {"agree": 5, "disagree": 0, "too_close_to_tell": 1}, "mean_difference": -0.265, "mean_absolute_difference_as_percent_of_the_mean_size": 1.8, "mean_absolute_difference_in_changes_between_members_as_percent_of_their_mean_size": 74.4}, "B2GP-PLYP-D3(BJ) against ωB97M-V": {"on_each_member's_sign": {"agree": 4, "disagree": 0}, "on_each_pair's_order": {"agree": 4, "disagree": 1, "too_close_to_tell": 1}, "mean_difference": 0.275, "mean_absolute_difference_as_percent_of_the_mean_size": 1.9, "mean_absolute_difference_in_changes_between_members_as_percent_of_their_mean_size": 52.7}, "CCSD(T) against ωB97M-V": {"on_each_member's_sign": {"agree": 4, "disagree": 0}, "on_each_pair's_order": {"agree": 4, "disagree": 0, "too_close_to_tell": 2}, "mean_difference": 0.255, "mean_absolute_difference_as_percent_of_the_mean_size": 1.8, "mean_absolute_difference_in_changes_between_members_as_percent_of_their_mean_size": 49.6}}}, {"quantity": "the threshold at 0 K of dissociative attachment, with the electron on what remains, in eV", "methods_and_checks": ["A threshold is the least energy that an electron has to bring for the parts at rest, with no barrier or resonance calculated, and a negative one means that the step gives out energy. Single points in PySCF, in a triple-zeta basis with diffuse functions (quadruple zeta for CCSD(T)), on ωB97X-D3(BJ) structures, with a shared spin–orbit shift and, unless the value is vertical, zero-point energy. A member may never have been made. Each ion has the lowest form that any start reached. Other isomers weren't searched for, and may lie lower. Thresholds of attachment aren't checked against measurements."], "members": [{"member": "e⁻ + TiF4(AsH3) → TiF4⁻ + AsH3", "ωB97M-V": -1.65, "PBE0-D3(BJ)": -1.43, "r²SCAN-D4": -1.02, "B2GP-PLYP-D3(BJ)": -1.43, "CCSD(T)": -1.52}, {"member": "e⁻ + ZrF4(AsH3) → ZrF4⁻ + AsH3", "ωB97M-V": -0.27, "PBE0-D3(BJ)": -0.27, "r²SCAN-D4": -0.3, "B2GP-PLYP-D3(BJ)": -0.16, "CCSD(T)": -0.26}, {"member": "e⁻ + HfF4(AsH3) → HfF4⁻ + AsH3", "ωB97M-V": -0.07, "PBE0-D3(BJ)": -0.1, "r²SCAN-D4": -0.13, "B2GP-PLYP-D3(BJ)": 0.03, "CCSD(T)": -0.11}, {"member": "e⁻ + SnF4(AsH3) → SnF4⁻ + AsH3", "ωB97M-V": -2.06, "PBE0-D3(BJ)": -2.01, "r²SCAN-D4": -2.07, "B2GP-PLYP-D3(BJ)": -1.95, "CCSD(T)": -1.95}], "agreement": {"margin": 0.05, "all methods": {"on_each_member's_sign": {"agree": 3, "disagree": 0, "too_close_to_tell": 1}, "on_each_pair's_order": {"agree": 6, "disagree": 0}}, "PBE0-D3(BJ) against ωB97M-V": {"on_each_member's_sign": {"agree": 4, "disagree": 0}, "on_each_pair's_order": {"agree": 6, "disagree": 0}, "mean_difference": 0.06, "mean_absolute_difference_as_percent_of_the_mean_size": 7.4, "mean_absolute_difference_in_changes_between_members_as_percent_of_their_mean_size": 10.9}, "r²SCAN-D4 against ωB97M-V": {"on_each_member's_sign": {"agree": 4, "disagree": 0}, "on_each_pair's_order": {"agree": 6, "disagree": 0}, "mean_difference": 0.133, "mean_absolute_difference_as_percent_of_the_mean_size": 18.0, "mean_absolute_difference_in_changes_between_members_as_percent_of_their_mean_size": 28.4}, "B2GP-PLYP-D3(BJ) against ωB97M-V": {"on_each_member's_sign": {"agree": 3, "disagree": 0, "too_close_to_tell": 1}, "on_each_pair's_order": {"agree": 6, "disagree": 0}, "mean_difference": 0.135, "mean_absolute_difference_as_percent_of_the_mean_size": 13.3, "mean_absolute_difference_in_changes_between_members_as_percent_of_their_mean_size": 4.9}, "CCSD(T) against ωB97M-V": {"on_each_member's_sign": {"agree": 4, "disagree": 0}, "on_each_pair's_order": {"agree": 6, "disagree": 0}, "mean_difference": 0.0525, "mean_absolute_difference_as_percent_of_the_mean_size": 7.2, "mean_absolute_difference_in_changes_between_members_as_percent_of_their_mean_size": 8.3}}}]}